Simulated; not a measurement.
{"formula": "Co3Ni4Pt4", "space_group": "Immm", "property": "orbital make-up of the electronic states", "method": {"name": "r²SCAN, with Löwdin's projections of the states", "program": "our DFT code", "known_error": "In our tests on 61 crystals, our DFT code and VASP agreed within 0.05 eV on a centre and 1 point on a share nine times in ten, but another choice of orbitals often changes a share by 10 to 60% of itself, and typically moves a centre by 0.1 eV, or by 0.3 for an early metal's d and 0.7 for a metal's p."}, "notes": ["Our DFT code projects the states on free atoms' orbitals, made orthogonal by Löwdin's method, and our own script averages over energy, so counts and shares are approximate.", "A shell's centre is the mean energy of the middle 80% of its filled states, over all its element's atoms, and its marks are the means around their 10% and 90% points. Its count includes its share of the bonds, so a formally empty shell has one too.", "Energies are from the Fermi level, and states are counted down to −12 eV. A shell may have gaps between its marks, so its centre is a mean and needn't be a level. Weight in a distant band can pull a mark far out, and the centre too.", "Densities of states are of both spins, and are converged to about 5%, except beside narrow peaks and in dips. Those at the Fermi level are averaged over about 0.1 eV, so beside a steep edge they take in its tail.", "The rest of the states lies in shells that aren't named, such as most elements' outer s, or in no orbital, as between the atoms. Most metals' empty p shells aren't projected on, so their neighbours' counts and shares take in part of that weight.", "These states are calculated without spin–orbit coupling, which would split Pt 5d.", "The remaining notes are on the crystal's structure and ground state.", "r²SCAN puts the magnetic metals Cr, Fe and Co too low in energy beside many of their compounds, so one that has been made can seem unstable, most of all where that element is among its competing phases.", "r²SCAN can give a metal moments that are too large, or that the real one lacks, and can choose the wrong order."], "structure": {"cell": {"a": 2.648, "b": 3.62, "c": 28.816}, "sites": [["Co", "2a", 0, 0, 0], ["Co", "4i", 0, 0, 0.364], ["Ni", "4i", 0, 0, 0.0938], ["Ni", "4i", 0, 0, 0.271], ["Pt", "4i", 0, 0, 0.1824], ["Pt", "4i", 0, 0, 0.4523]], "relaxed_in": "r²SCAN", "starting_structure": "a calculated one from the Alexandria database"}, "values": {"filled_shells": {"Co 3d": {"electrons_per_atom": 7.6, "centre_eV": -2.77, "lower_mark_eV": -5.2, "upper_mark_eV": -0.7}, "Ni 3d": {"electrons_per_atom": 8.8, "centre_eV": -2.13, "lower_mark_eV": -4.4, "upper_mark_eV": -0.7}, "Pt 5d": {"electrons_per_atom": 9.0, "centre_eV": -3.94, "lower_mark_eV": -6.1, "upper_mark_eV": -1.1}}, "states_at_the_fermi_level_per_eV_per_atom": 0.92, "mean_states_per_eV_per_atom_in_ranges_from_the_fermi_level": {"−1.5 to 0 eV": 1.49, "−0.3 to 0 eV": 0.87, "0 to 0.3 eV": 0.92, "0 to 1.5 eV": 0.8}, "shares_at_the_fermi_level_percent": {"Ni 3d": 45, "Co 3d": 30, "Pt 5d": 15, "the rest": 10}, "states_at_the_fermi_level_per_eV_per_atom_of_its_element": {"Co 3d": 1.01, "Ni 3d": 1.14, "Pt 5d": 0.38}}, "ground_state": {"method": "r²SCAN", "program": "our DFT code", "energy_above_hull_meV_per_atom": 25, "magnetic_order": "ferromagnetic"}, "notes_on_the_results": {"notes": ["Within 1.5 eV of the Fermi level the density of states, per eV and atom and averaged over about 0.1 eV, is highest (2.30) at −1.10 eV. Within 1.5 eV of the Fermi level it is lowest (0.31) at the upper end of that range."]}, "run_times": {"this_property": ["Our DFT code, r²SCAN single point with density of states (11 atoms, 13×13×13 k-mesh, 25×25×25 k-mesh for the density of states, spin-polarised): 8.8 min on 16 vCPUs (AMD EPYC)."]}}